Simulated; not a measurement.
{"formula": "HfCo4Al8", "space_group": "I4/mmm", "property": "relaxed structure and formation energy", "method": {"name": "r²SCAN", "program": "dft", "known_error": "On alloys and other crystals with few anions or none in our tests, it missed measured formation enthalpies by 0.05 eV per atom and volumes by 1.5% on average. Its competing phases and elements may have used any of our builds. Put on one zero, their energies agreed within 0.13 meV per atom in nine of ten, but about one magnetic run in fifty ended in another state."}, "notes": ["A learned potential took the relaxation's first steps, and DFT finished it. No distortion of lower symmetry was looked for, except any that an order of spins or orbitals brings, so the crystal may be unstable against one.", "The values with spin–orbit coupling rest on a further run, with no atom moved. All the others leave it out.", "The hull is built from a list of measured and predicted phases of these elements, in the same method. Most of those were relaxed by a learned potential and then loosely by DFT, which in a few left the potential's cell as it was.", "In our tests the cohesive energies of 22 transition metals missed by 0.4 eV per atom on average, and a compound carries its elements' errors in proportion.", "The states at the Fermi level are averaged over about 0.1 eV.", "A label such as Al1 counts that element's sites, in the structure's order.", "The formation energy is relative to hcp Hf, ferromagnetic fcc Co (lower in r²SCAN than its usual form) and fcc Al.", "Our list of phases has no other structure of this formula, so none was compared.", "r²SCAN puts the magnetic metals Cr, Fe and Co too low in energy beside many of their compounds, so one that has been made can seem unstable, most of all where that element is among its competing phases. In our tests, the formation energies of CoSb, Co₂P, Zr₂Co, HfCo₂, FeGe, FeSi and Cr₃Si lay about 0.1 to 0.2 eV per atom above measured ones, but those of Pt's alloys with Cr or Fe (CrPt₃, FePt, FePt₃ and Fe₃Pt) lay about as far below."], "structure": {"cell": {"a": 8.356, "c": 5.006}, "sites": [["Hf", "2a", 0, 0, 0], ["Co", "8f", 0.25, 0.25, 0.25], ["Al", "8i", 0.3365, 0, 0], ["Al", "8j", 0.2803, 0.5, 0]], "relaxed_in": "r²SCAN", "before_relaxation": {"source": "a calculated one from the Alexandria database", "space_group": "I4/mmm", "cell": {"a": 8.413, "c": 5.062}, "sites": [["Hf", "2a", 0, 0, 0], ["Co", "8f", 0.25, 0.25, 0.25], ["Al", "8i", 0.3363, 0, 0], ["Al", "8j", 0.2802, 0.5, 0]]}}, "values": {"formation_energy_eV_per_atom": -0.443, "energy_above_hull_meV_per_atom": 42, "cohesive_energy_eV_per_atom": 4.6, "band_gap_eV": 0.0, "states_at_fermi_level_per_eV_per_atom": 0.49, "unenhanced_sommerfeld_coefficient_mJ_per_K2_per_mol_of_atoms": 1.16, "density_g_per_cm3": 5.99, "volume_Å3_per_atom": 13.44, "magnetic_order": "none", "formation_energy_with_spin_orbit_eV_per_atom": -0.443, "band_gap_with_spin_orbit_eV": 0.0, "states_at_fermi_level_with_spin_orbit_per_eV_per_atom": 0.5, "dimensions_of_bonding": 3, "is_polar": false, "nearest_neighbours_Å": {"Co–Al": 2.45, "Hf–Al": 2.81}, "neighbours": {"Hf": "12 Al (4 at 2.81 and 8 at 3.10 Å) and 8 Co at 3.21 Å", "Co": "8 Al (4 at 2.45 and 4 at 2.54 Å), 2 Co at 2.50 Å and 2 Hf at 3.21 Å [icosahedron]", "Al1": "4 Co at 2.54 Å, 9 Al (5 at 2.69 to 2.73 and 4 at 3.16 Å) and 1 Hf at 2.81 Å", "Al2": "4 Co at 2.45 Å, 6 Al (2 at 2.60, 2 at 2.69 and 2 at 2.71 Å) and 2 Hf at 3.10 Å [distorted icosahedron]"}, "lowest_mixture_of_other_formulas": [{"formula": "CoAl", "space_group": "Pm-3m", "share_of_atoms": 0.41, "formation_energy_eV_per_atom": -0.537, "structure_is_from": "the Materials Project"}, {"formula": "Co2Al5", "space_group": "P6_3/mmc", "share_of_atoms": 0.359, "formation_energy_eV_per_atom": -0.408, "structure_is_from": "the Materials Project"}, {"formula": "HfAl2", "space_group": "P6_3/mmc", "share_of_atoms": 0.231, "formation_energy_eV_per_atom": -0.512, "structure_is_from": "the Materials Project"}], "energy_above_that_mixture_meV_per_atom": 42}, "notes_on_the_results": {"notes": ["The relaxed crystal is itself among the listed phases, one built by analogy with a form of HfFe₄Al₈.", "No lower state came from starting with parallel or opposed spins."]}, "run_times": {"relaxation_and_ground_state": ["The learned potential PET-OMat, first guess at the structure, which DFT may not use (13 atoms): 6 s on 4 vCPUs (Intel Xeon).", "r²SCAN single point, 8 runs (13 atoms): from 8 s (180 k-points, light settings) to 23 s (180 k-points, spin-polarised, light settings) on 4 vCPUs, summing to 2.2 min.", "r²SCAN single point, 4 runs (spin-polarised, light settings): from 7 s (13 atoms, 180 k-points) to 41 s (26 atoms, 128 k-points) on 16 vCPUs (AMD EPYC), summing to 74 s.", "r²SCAN relaxation (13 atoms, 256 k-points, 5 steps): 11 s on 16 vCPUs (AMD EPYC).", "r²SCAN single point with band energies (13 atoms, 256 k-points, bands at 140 k-points): 9 s on 16 vCPUs (AMD EPYC).", "r²SCAN single point with density of states (13 atoms, 6×6×6 k-mesh, 12×12×12 k-mesh for the density of states): 11 s on 16 vCPUs (AMD EPYC).", "r²SCAN+SOC single point with density of states (13 atoms, 6×6×6 k-mesh, 12×12×12 k-mesh for the density of states): 28 s on 16 vCPUs (AMD EPYC).", "Together these used 45 vCPU-minutes."]}}